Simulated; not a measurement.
{"formula": "Zn2TiF8", "space_group": "C2/m", "property": "spin–orbit splittings at the band edges", "method": {"name": "r²SCAN with spin–orbit coupling", "program": "dft", "known_error": "In our tests on 11 semiconductors with no atom heavier than tellurium, r²SCAN's split-off energies were typically 5% under the measured ones (in Carrier and Wei, arXiv:cond-mat/0403409), while its gaps are usually too narrow, and its spin splittings have had only one test against measurement (Sakano et al., arXiv:1205.3005)."}, "notes": ["The bands, and so the gap, were made self-consistent with spin–orbit coupling, with no atom moved.", "The crystal has an inversion, which with time reversal keeps every level twofold, so no band's spins are split.", "Coordinates of k are in the reciprocal axes of the conventional cell.", "The remaining notes are on the crystal's structure and ground state.", "The gap of a halide in r²SCAN is typically 25 to 35% too narrow, by our tests."], "values": {"r²SCAN_gap_without_the_coupling_eV": 3.97, "r²SCAN_gap_with_the_coupling_eV": 3.96, "valence_top_at": "near k = (0.62, 0, 0.44)", "conduction_bottom_at": "Γ", "valence_spin_splitting_meV": 0, "valence_spin_splitting_coefficient_α_eV_Å": 0, "conduction_spin_splitting_meV": 0, "conduction_spin_splitting_coefficient_α_eV_Å": 0}, "structure": {"cell": {"a": 9.083, "b": 6.737, "c": 4.235, "beta": 92.5}, "sites": [["Zn", "4i", 0.3784, 0, 0.7343], ["Ti", "2a", 0, 0, 0], ["F", "4i", 0.164, 0, 0.7459], ["F", "4i", 0.4006, 0, 0.2475], ["F", "8j", 0.0971, 0.1995, 0.2355]], "relaxed_in": "r²SCAN", "starting_structure": "a calculated one from the Alexandria database"}, "ground_state": {"method": "r²SCAN", "program": "dft", "energy_above_hull_meV_per_atom": 59, "magnetic_order": "none"}, "notes_on_the_results": {"notes": ["Without the coupling, neither edge is a threefold level that lies clear of the other bands, so no split-off energy is given."]}, "run_times": {"this_property": ["r²SCAN+SOC single point with band energies (11 atoms, 80 k-points, with a search for the band edges over many further k-points): 9 s on 16 vCPUs (AMD EPYC)."]}}